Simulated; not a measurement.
{"formula": "YCuZn3", "space_group": "Cmcm", "property": "electric field gradients and quadrupole couplings", "method": {"name": "r²SCAN", "program": "dft", "known_error": "In our tests on 74 crystals, 83 quadrupole couplings of various elements lay typically 10% from the measured ones, and within 25% four times in five, though small ones can be far off."}, "notes": ["The gradients are for atoms at rest. Vzz is the tensor's principal value of largest size. A coupling is the size of eQVzz/h, for the isotope's tabulated quadrupole moment Q (Stone, IAEA, INDC(NDS)-0833, 2021). A site's number counts its element's sites in the structure's order."], "caution": "Some of these results are doubtful; see the notes after them.", "structure": {"cell": {"a": 5.656, "b": 10.731, "c": 5.657}, "sites": [["Y", "4c", 0, 0.2485, 0.25], ["Cu", "4c", 0, 0.6404, 0.25], ["Zn", "4c", 0, 0.8624, 0.25], ["Zn", "8e", 0.2604, 0, 0]], "relaxed_in": "r²SCAN", "starting_structure": "a calculated one from the Alexandria database"}, "values": {"sites": {"Y": {"Vzz_1e21_V_per_m2": 4.86, "asymmetry": 0.02}, "Cu": {"Vzz_1e21_V_per_m2": -1.12, "asymmetry": 0.56, "Vzz_axis": "along b (towards a neighbouring Zn)", "isotope": "63Cu", "quadrupole_coupling_size_MHz": 5.98, "highest_NQR_line_MHz": 3.14}, "Zn1": {"Vzz_1e21_V_per_m2": -1.43, "asymmetry": 0.33, "isotope": "67Zn", "quadrupole_coupling_size_MHz": 4.21, "highest_NQR_line_MHz": 1.24}, "Zn2": {"Vzz_1e21_V_per_m2": -3.11, "asymmetry": 0.05, "isotope": "67Zn", "quadrupole_coupling_size_MHz": 9.17, "highest_NQR_line_MHz": 2.75}}}, "ground_state": {"method": "r²SCAN", "program": "dft", "energy_above_hull_meV_per_atom": 54, "magnetic_order": "none"}, "notes_on_the_results": {"notes": ["By Löwdin's projections, Cu's d orbitals hold 9.77 electrons, and dxy + dx²−y² − (dxz + dyz)/2 − dz² is −0.01, with z along the axis of Vzz. These counts move charge from anions to cations, so they compare only between sites with like neighbours, and to about 0.03 electron. A positive imbalance makes Vzz more positive, but uneven p orbitals, which aren't counted, often outweigh it.", "At Y, Zn1 and Zn2, a coarser mesh of k-points may change the gradient by up to a quarter, or by 0.04 × 10²¹ V/m² where it is small."]}, "run_times": {"this_property": ["r²SCAN single point with electric field gradients, 2 runs (10 atoms): 21 s (1,152 k-points) and 33 s (2,376 k-points) on 16 vCPUs (AMD EPYC).", "r²SCAN single point (10 atoms, 560 k-points): 45 s on 4 vCPUs (AMD EPYC).", "Together these used 17 vCPU-minutes."]}}